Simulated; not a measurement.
{"material": "amorphous Nb₀.₉Sc₀.₁O₂.₄ on GaN", "family": "amorphous insulators on GaN and silicon carbide", "design": {"channel": "GaN", "host": "Nb", "guest": "Sc", "share": 0.1, "nitrogen": 0}, "what": "one periodic stack of amorphous Nb₀.₉Sc₀.₁O₂.₄ and GaN(0001), with two interfaces", "formula": "Ga120Nb27Sc3H18N120O81", "method": "Quenched from the melt with the learned potential PET-MAD, and partly relaxed in r²SCAN with the channel's inner planes held. The barriers use this stack's line-up, HSE06 edges for the channel, and dielectric-dependent PBE0 edges for the vibrating glass. The channel is two mirrored halves, whose backs are capped with hydrogen and face each other across a gap.", "check_against_measurements": {"summary": "Barriers for holes were compared with 18 photoemission values from three groups, mostly of simple oxides on GaN. A change of insulator within one group's values was 0.63 eV off, against 1.03 eV for predicting no change, but among the metal oxides alone it was hardly better than predicting no change. Barriers for electrons failed the same check (1.6 eV off, no better than no change), and oxynitrides, the interface's own dipole and the other properties are unchecked.", "properties": {"barrier for holes": {"bar": "missed, with an error in a change of 0.63 eV, where 0.5 was allowed and predicting no change gives 1.03", "least_change_taken_as_resolved": "0.65 eV"}}, "failed": {"barrier for electrons": "an error in a change of 1.63 eV, against a bar of 0.50 and 1.60 for predicting no change"}}, "known_limit": "Against 12 measured cases on GaN and SiC, ten of this method's conduction edges were within about 0.8 eV, as often high as low. MgO's was about 3 eV too low, and that of an oxide of Al and Ti 1.5 eV too high. So a change in the barrier for electrons between insulators was no better than predicting none.", "caveats": ["By our own rule, a cell is partly crystallised if its cations' strongest Bragg peak is over half a perfect crystal's. Glassy ones have 0.15 to 0.4 of it, and some lie between.", "The hybrid's gaps of these glasses can miss those of real films by about 2 eV either way. Silica's is 9.9 eV against a measured 8.9 (Afanas'ev and Stesmans, 2000), and MgO's barriers on GaN are 2.3 eV for holes and 0.1 for electrons, against a measured 1.2 and 2.8 (Supardan and colleagues, 2019)."], "quench_ps": 14.1, "partly_crystallised": false, "strongest_bragg_peak_of_the_cations": 0.288, "barriers_ev": {"electrons": 0.897, "holes": 1.374}, "r2scan_gap_at_one_k_point_ev": 2.267, "largest_force_left_ev_angstrom": 0.08, "structure_from_learned_potential": {"lattice_angstrom": [[9.567, 5.524, 0.0], [-9.567, 5.524, 0.0], [0.0, 0.0, 48.865]], "sites_fractional": [["Ga", 0.9942, 0.4968, 0.5749], ["Ga", 0.1641, 0.8265, 0.5731], ["Ga", 0.0009, 0.0007, 0.5738], ["Ga", 0.1647, 0.3303, 0.5737], ["Ga", 0.334, 0.6679, 0.5735], ["Ga", 0.3301, 0.1661, 0.5739], ["Ga", 0.4974, 0.499, 0.5756], ["Ga", 0.6673, 0.8355, 0.5731], ["Ga", 0.5008, 0.0031, 0.5726], ["Ga", 0.6634, 0.3348, 0.5725], ["Ga", 0.8363, 0.6696, 0.5758], ["Ga", 0.83, 0.1646, 0.573], ["N", 0.164, 0.6593, 0.5609], ["N", 0.3301, 0.9978, 0.5615], ["N", 0.1649, 0.165, 0.5602], ["N", 0.3325, 0.5005, 0.5616], ["N", 0.4995, 0.8346, 0.5602], ["N", 0.4963, 0.334, 0.5608], ["N", 0.6658, 0.6656, 0.5628], ["N", 0.8344, 0.0005, 0.5609], ["N", 0.6654, 0.1678, 0.5598], ["N", 0.8318, 0.5032, 0.561], ["N", 0.0009, 0.8337, 0.5609], ["N", 0.9987, 0.3319, 0.5614], ["Ga", 0.1662, 0.6651, 0.5209], ["Ga", 0.3327, 0.9998, 0.5211], ["Ga", 0.1664, 0.1662, 0.5208], ["Ga", 0.3335, 0.5001, 0.5214], ["Ga", 0.4998, 0.8334, 0.5206], ["Ga", 0.4994, 0.3337, 0.521], ["Ga", 0.6667, 0.6659, 0.5218], ["Ga", 0.8339, 0.0003, 0.5208], ["Ga", 0.6666, 0.1668, 0.5204], ["Ga", 0.8336, 0.5011, 0.5212], ["Ga", 0.9998, 0.8332, 0.5211], ["Ga", 0.0002, 0.3336, 0.5213], ["N", 0.0, 0.5, 0.5079], ["N", 0.1667, 0.8333, 0.5079], ["N", 0.0, 0.0, 0.5079], ["N", 0.1667, 0.3333, 0.5079], ["N", 0.3333, 0.6667, 0.5079], ["N", 0.3333, 0.1667, 0.5079], ["N", 0.5, 0.5, 0.5079], ["N", 0.6667, 0.8333, 0.5079], ["N", 0.5, 0.0, 0.5079], ["N", 0.6667, 0.3333, 0.5079], ["N", 0.8333, 0.6667, 0.5079], ["N", 0.8333, 0.1667, 0.5079], ["Ga", 0.0, 0.5, 0.4679], ["Ga", 0.1667, 0.8333, 0.4679], ["Ga", 0.0, 0.0, 0.4679], ["Ga", 0.1667, 0.3333, 0.4679], ["Ga", 0.3333, 0.6667, 0.4679], ["Ga", 0.3333, 0.1667, 0.4679], ["Ga", 0.5, 0.5, 0.4679], ["Ga", 0.6667, 0.8333, 0.4679], ["Ga", 0.5, 0.0, 0.4679], ["Ga", 0.6667, 0.3333, 0.4679], ["Ga", 0.8333, 0.6667, 0.4679], ["Ga", 0.8333, 0.1667, 0.4679], ["N", 0.1667, 0.6667, 0.4548], ["N", 0.3333, 1.0, 0.4548], ["N", 0.1667, 0.1667, 0.4548], ["N", 0.3333, 0.5, 0.4548], ["N", 0.5, 0.8333, 0.4548], ["N", 0.5, 0.3333, 0.4548], ["N", 0.6667, 0.6667, 0.4548], ["N", 0.8333, 1.0, 0.4548], ["N", 0.6667, 0.1667, 0.4548], ["N", 0.8333, 0.5, 0.4548], ["N", 0.0, 0.8333, 0.4548], ["N", 1.0, 0.3333, 0.4548], ["Ga", 0.1667, 0.6667, 0.4147], ["Ga", 0.3333, 1.0, 0.4147], ["Ga", 0.1667, 0.1667, 0.4147], ["Ga", 0.3333, 0.5, 0.4147], ["Ga", 0.5, 0.8333, 0.4147], ["Ga", 0.5, 0.3333, 0.4147], ["Ga", 0.6667, 0.6667, 0.4147], ["Ga", 0.8333, 1.0, 0.4147], ["Ga", 0.6667, 0.1667, 0.4147], ["Ga", 0.8333, 0.5, 0.4147], ["Ga", 0.0, 0.8333, 0.4147], ["Ga", 1.0, 0.3333, 0.4147], ["N", 0.0, 0.5, 0.4016], ["N", 0.1667, 0.8333, 0.4016], ["N", 0.0, 0.0, 0.4016], ["N", 0.1667, 0.3333, 0.4016], ["N", 0.3333, 0.6667, 0.4016], ["N", 0.3333, 0.1667, 0.4016], ["N", 0.5, 0.5, 0.4016], ["N", 0.6667, 0.8333, 0.4016], ["N", 0.5, 0.0, 0.4016], ["N", 0.6667, 0.3333, 0.4016], ["N", 0.8333, 0.6667, 0.4016], ["N", 0.8333, 0.1667, 0.4016], ["Ga", 0.0, 0.5, 0.3616], ["Ga", 0.1667, 0.8333, 0.3616], ["Ga", 0.0, 0.0, 0.3616], ["Ga", 0.1667, 0.3333, 0.3616], ["Ga", 0.3333, 0.6667, 0.3616], ["Ga", 0.3333, 0.1667, 0.3616], ["Ga", 0.5, 0.5, 0.3616], ["Ga", 0.6667, 0.8333, 0.3616], ["Ga", 0.5, 0.0, 0.3616], ["Ga", 0.6667, 0.3333, 0.3616], ["Ga", 0.8333, 0.6667, 0.3616], ["Ga", 0.8333, 0.1667, 0.3616], ["N", 0.1667, 0.6667, 0.3485], ["N", 0.3333, 1.0, 0.3485], ["N", 0.1667, 0.1667, 0.3485], ["N", 0.3333, 0.5, 0.3485], ["N", 0.5, 0.8333, 0.3485], ["N", 0.5, 0.3333, 0.3485], ["N", 0.6667, 0.6667, 0.3485], ["N", 0.8333, 1.0, 0.3485], ["N", 0.6667, 0.1667, 0.3485], ["N", 0.8333, 0.5, 0.3485], ["N", 0.0, 0.8333, 0.3485], ["N", 1.0, 0.3333, 0.3485], ["H", 0.3333, 1.0, 0.3276], ["H", 0.1667, 0.1667, 0.3276], ["H", 0.3333, 0.5, 0.3276], ["H", 0.5, 0.8333, 0.3276], ["H", 0.6667, 0.6667, 0.3276], ["H", 0.6667, 0.1667, 0.3276], ["H", 0.8333, 0.5, 0.3276], ["H", 0.0, 0.8333, 0.3276], ["H", 1.0, 0.3333, 0.3276], ["Ga", 0.0022, 0.5022, 0.9998], ["Ga", 0.1628, 0.8333, 0.0014], ["Ga", 0.0013, 0.005, 0.9989], ["Ga", 0.1721, 0.3385, 0.9996], ["Ga", 0.3317, 0.6663, 0.0001], ["Ga", 0.3383, 0.1761, 0.9988], ["Ga", 0.5023, 0.508, 0.0027], ["Ga", 0.6661, 0.8367, 0.0024], ["Ga", 0.4934, 0.0015, 0.998], ["Ga", 0.6703, 0.3387, 0.0016], ["Ga", 0.8334, 0.6724, 0.9995], ["Ga", 0.832, 0.1678, 0.9981], ["N", 0.1661, 0.6685, 0.0136], ["N", 0.3302, 0.0046, 0.0124], ["N", 0.1692, 0.17, 0.0121], ["N", 0.3339, 0.5038, 0.0146], ["N", 0.4961, 0.8373, 0.0127], ["N", 0.5037, 0.3392, 0.0136], ["N", 0.6701, 0.6717, 0.0146], ["N", 0.8359, 0.0055, 0.0128], ["N", 0.6634, 0.1651, 0.0121], ["N", 0.838, 0.5078, 0.013], ["N", 0.9981, 0.8385, 0.0135], ["N", 0.0005, 0.3328, 0.0125], ["Ga", 0.1665, 0.6665, 0.0532], ["Ga", 0.3333, 0.001, 0.0526], ["Ga", 0.1671, 0.167, 0.0525], ["Ga", 0.3329, 0.5004, 0.0537], ["Ga", 0.4987, 0.834, 0.0528], ["Ga", 0.5003, 0.3336, 0.0534], ["Ga", 0.6678, 0.6673, 0.0538], ["Ga", 0.8347, 0.0017, 0.0528], ["Ga", 0.6663, 0.1654, 0.0525], ["Ga", 0.8348, 0.5019, 0.053], ["Ga", 0.9993, 0.8341, 0.0531], ["Ga", 0.0, 0.3328, 0.0525], ["N", 0.0, 0.5, 0.0662], ["N", 0.1667, 0.8333, 0.0662], ["N", 0.0, 0.0, 0.0662], ["N", 0.1667, 0.3333, 0.0662], ["N", 0.3333, 0.6667, 0.0662], ["N", 0.3333, 0.1667, 0.0662], ["N", 0.5, 0.5, 0.0662], ["N", 0.6667, 0.8333, 0.0662], ["N", 0.5, 0.0, 0.0662], ["N", 0.6667, 0.3333, 0.0662], ["N", 0.8333, 0.6667, 0.0662], ["N", 0.8333, 0.1667, 0.0662], ["Ga", 0.0, 0.5, 0.1063], ["Ga", 0.1667, 0.8333, 0.1063], ["Ga", 0.0, 0.0, 0.1063], ["Ga", 0.1667, 0.3333, 0.1063], ["Ga", 0.3333, 0.6667, 0.1063], ["Ga", 0.3333, 0.1667, 0.1063], ["Ga", 0.5, 0.5, 0.1063], ["Ga", 0.6667, 0.8333, 0.1063], ["Ga", 0.5, 0.0, 0.1063], ["Ga", 0.6667, 0.3333, 0.1063], ["Ga", 0.8333, 0.6667, 0.1063], ["Ga", 0.8333, 0.1667, 0.1063], ["N", 0.1667, 0.6667, 0.1194], ["N", 0.3333, 1.0, 0.1194], ["N", 0.1667, 0.1667, 0.1194], ["N", 0.3333, 0.5, 0.1194], ["N", 0.5, 0.8333, 0.1194], ["N", 0.5, 0.3333, 0.1194], ["N", 0.6667, 0.6667, 0.1194], ["N", 0.8333, 1.0, 0.1194], ["N", 0.6667, 0.1667, 0.1194], ["N", 0.8333, 0.5, 0.1194], ["N", 0.0, 0.8333, 0.1194], ["N", 1.0, 0.3333, 0.1194], ["Ga", 0.1667, 0.6667, 0.1594], ["Ga", 0.3333, 1.0, 0.1594], ["Ga", 0.1667, 0.1667, 0.1594], ["Ga", 0.3333, 0.5, 0.1594], ["Ga", 0.5, 0.8333, 0.1594], ["Ga", 0.5, 0.3333, 0.1594], ["Ga", 0.6667, 0.6667, 0.1594], ["Ga", 0.8333, 1.0, 0.1594], ["Ga", 0.6667, 0.1667, 0.1594], ["Ga", 0.8333, 0.5, 0.1594], ["Ga", 0.0, 0.8333, 0.1594], ["Ga", 1.0, 0.3333, 0.1594], ["N", 0.0, 0.5, 0.1725], ["N", 0.1667, 0.8333, 0.1725], ["N", 0.0, 0.0, 0.1725], ["N", 0.1667, 0.3333, 0.1725], ["N", 0.3333, 0.6667, 0.1725], ["N", 0.3333, 0.1667, 0.1725], ["N", 0.5, 0.5, 0.1725], ["N", 0.6667, 0.8333, 0.1725], ["N", 0.5, 0.0, 0.1725], ["N", 0.6667, 0.3333, 0.1725], ["N", 0.8333, 0.6667, 0.1725], ["N", 0.8333, 0.1667, 0.1725], ["Ga", 0.0, 0.5, 0.2126], ["Ga", 0.1667, 0.8333, 0.2126], ["Ga", 0.0, 0.0, 0.2126], ["Ga", 0.1667, 0.3333, 0.2126], ["Ga", 0.3333, 0.6667, 0.2126], ["Ga", 0.3333, 0.1667, 0.2126], ["Ga", 0.5, 0.5, 0.2126], ["Ga", 0.6667, 0.8333, 0.2126], ["Ga", 0.5, 0.0, 0.2126], ["Ga", 0.6667, 0.3333, 0.2126], ["Ga", 0.8333, 0.6667, 0.2126], ["Ga", 0.8333, 0.1667, 0.2126], ["N", 0.1667, 0.6667, 0.2257], ["N", 0.3333, 1.0, 0.2257], ["N", 0.1667, 0.1667, 0.2257], ["N", 0.3333, 0.5, 0.2257], ["N", 0.5, 0.8333, 0.2257], ["N", 0.5, 0.3333, 0.2257], ["N", 0.6667, 0.6667, 0.2257], ["N", 0.8333, 1.0, 0.2257], ["N", 0.6667, 0.1667, 0.2257], ["N", 0.8333, 0.5, 0.2257], ["N", 0.0, 0.8333, 0.2257], ["N", 1.0, 0.3333, 0.2257], ["H", 0.3333, 1.0, 0.2466], ["H", 0.1667, 0.1667, 0.2466], ["H", 0.3333, 0.5, 0.2466], ["H", 0.5, 0.8333, 0.2466], ["H", 0.6667, 0.6667, 0.2466], ["H", 0.6667, 0.1667, 0.2466], ["H", 0.8333, 0.5, 0.2466], ["H", 0.0, 0.8333, 0.2466], ["H", 1.0, 0.3333, 0.2466], ["O", 0.0316, 0.3043, 0.862], ["Nb", 0.5696, 0.5183, 0.7406], ["O", 0.075, 0.2309, 0.7624], ["O", 0.4205, 0.2606, 0.6595], ["O", 0.3841, 0.2233, 0.9615], ["O", 0.6158, 0.1923, 0.657], ["O", 0.0744, 0.1481, 0.9025], ["O", 0.3643, 0.7009, 0.6119], ["O", 0.0628, 0.4166, 0.812], ["O", 0.7735, 0.9502, 0.8468], ["O", 0.6528, 0.2136, 0.9172], ["Nb", 0.4049, 0.0968, 0.9316], ["O", 0.4026, 0.4753, 0.747], ["Nb", 0.5057, 0.3288, 0.8704], ["O", 0.1822, 0.2557, 0.8229], ["O", 0.3679, 0.8841, 0.6545], ["Nb", 0.4074, 0.3989, 0.9378], ["O", 0.8765, 0.9615, 0.7518], ["O", 0.2516, 0.3874, 0.6632], ["O", 0.1835, 0.5847, 0.6545], ["O", 0.2221, 0.9974, 0.9274], ["O", 0.7454, 0.4949, 0.6637], ["Nb", 0.0442, 0.224, 0.8], ["O", 0.9915, 0.3244, 0.9222], ["O", 0.3322, 0.1743, 0.6116], ["O", 0.5753, 0.5393, 0.9191], ["O", 0.7588, 0.355, 0.703], ["Nb", 0.61, 0.337, 0.6802], ["O", 0.5716, 0.8184, 0.6645], ["O", 0.3043, 0.6491, 0.9629], ["Nb", 0.1806, 0.744, 0.6457], ["O", 0.8354, 0.7051, 0.9614], ["O", 0.6922, 0.4694, 0.8764], ["O", 0.2176, 0.3631, 0.9627], ["O", 0.6584, 0.8337, 0.9656], ["O", 0.6577, 0.3222, 0.6098], ["O", 0.4702, 0.4808, 0.614], ["O", 0.7127, 0.352, 0.965], ["O", 0.2954, 0.4426, 0.9169], ["O", 0.6364, 0.681, 0.7104], ["Nb", 0.885, 0.599, 0.8841], ["O", 0.529, 0.3588, 0.83], ["O", 0.492, 0.1636, 0.8695], ["O", 0.9292, 0.3313, 0.6603], ["O", 0.1428, 0.7703, 0.6096], ["Nb", 0.8947, 0.8904, 0.8406], ["O", 0.331, 0.3261, 0.8692], ["O", 0.0106, 0.694, 0.6645], ["O", 0.0072, 0.0077, 0.9599], ["O", 0.0731, 0.0297, 0.8538], ["Nb", 0.9239, 0.1433, 0.7342], ["Nb", 0.9791, 0.8551, 0.6362], ["O", 0.976, 0.5386, 0.8605], ["Nb", 0.7954, 0.3042, 0.6292], ["Nb", 0.0959, 0.4054, 0.6785], ["O", 0.8275, 0.7685, 0.8092], ["Nb", 0.7135, 0.8325, 0.688], ["O", 0.4389, 0.273, 0.9124], ["O", 0.6645, 0.6894, 0.7643], ["O", 0.9511, 0.0233, 0.8042], ["O", 0.8739, 0.6361, 0.72], ["Nb", 0.775, 0.856, 0.7815], ["O", 0.0062, 0.4727, 0.9625], ["O", 0.1716, 0.9448, 0.6475], ["Nb", 0.6547, 0.7265, 0.9356], ["O", 0.8652, 0.706, 0.613], ["O", 0.4962, 0.0013, 0.6111], ["O", 0.0463, 0.2646, 0.705], ["O", 0.9994, 0.9904, 0.6117], ["O", 0.1807, 0.3092, 0.6106], ["O", 0.6084, 0.4066, 0.7696], ["O", 0.5382, 0.3917, 0.7101], ["O", 0.7534, 0.049, 0.9026], ["O", 0.8309, 0.8611, 0.9215], ["Nb", 0.1584, 0.4801, 0.9374], ["O", 0.5852, 0.1415, 0.8053], ["O", 0.6552, 0.86, 0.6103], ["O", 0.8564, 0.1893, 0.8146], ["O", 0.6546, 0.9184, 0.7966], ["O", 0.8076, 0.4187, 0.8151], ["Nb", 0.6257, 0.0808, 0.8866], ["O", 0.8161, 0.1989, 0.7469], ["Nb", 0.9034, 0.5451, 0.6947], ["Sc", 0.9146, 0.088, 0.9297], ["O", 0.7903, 0.0009, 0.7051], ["O", 0.8648, 0.7404, 0.8639], ["O", 0.544, 0.9563, 0.8541], ["O", 0.2079, 0.6331, 0.9157], ["O", 0.8039, 0.1658, 0.6107], ["Nb", 0.003, 0.8409, 0.9419], ["O", 0.8595, 0.851, 0.6647], ["O", 0.5288, 0.7616, 0.9181], ["O", 0.9992, 0.7523, 0.9089], ["O", 0.9437, 0.4559, 0.6114], ["O", 0.0646, 0.5254, 0.7026], ["Nb", 0.6659, 0.044, 0.8251], ["O", 0.443, 0.992, 0.9604], ["O", 0.8297, 0.1684, 0.9598], ["O", 0.864, 0.4833, 0.9153], ["O", 0.1148, 0.8051, 0.9647], ["Nb", 0.1359, 0.2127, 0.8679], ["Sc", 0.3804, 0.7941, 0.9322], ["Nb", 0.5078, 0.8499, 0.6297], ["O", 0.5135, 0.5377, 0.9655], ["Nb", 0.6292, 0.3322, 0.8026], ["O", 0.7467, 0.207, 0.8567], ["Sc", 0.4015, 0.0855, 0.64], ["Nb", 0.8203, 0.3308, 0.9388], ["O", 0.4422, 0.9716, 0.9072], ["Nb", 0.3281, 0.3359, 0.6331], ["Nb", 0.9346, 0.3711, 0.8389]]}, "structure_after_r2scan": {"lattice_angstrom": [[9.567, 5.524, 0.0], [-9.567, 5.524, 0.0], [0.0, 0.0, 48.865]], "sites_fractional": [["Ga", 0.9946, 0.4945, 0.5751], ["Ga", 0.1629, 0.8246, 0.5733], ["Ga", 0.0023, 0.9981, 0.5742], ["Ga", 0.1665, 0.329, 0.5742], ["Ga", 0.3345, 0.6674, 0.5738], ["Ga", 0.3311, 0.1642, 0.5741], ["Ga", 0.4987, 0.4977, 0.5756], ["Ga", 0.6681, 0.8333, 0.5725], ["Ga", 0.5021, 0.0018, 0.5733], ["Ga", 0.6651, 0.333, 0.573], ["Ga", 0.8364, 0.6669, 0.5756], ["Ga", 0.8316, 0.1632, 0.573], ["N", 0.1644, 0.6584, 0.5611], ["N", 0.3308, 0.9957, 0.5618], ["N", 0.166, 0.1634, 0.5605], ["N", 0.3338, 0.5002, 0.5619], ["N", 0.4999, 0.8336, 0.5602], ["N", 0.4977, 0.3325, 0.5611], ["N", 0.6664, 0.6637, 0.5624], ["N", 0.8361, 0.9991, 0.5609], ["N", 0.6665, 0.166, 0.56], ["N", 0.8327, 0.5008, 0.561], ["N", 0.0008, 0.8316, 0.5605], ["N", 0.0005, 0.3305, 0.5615], ["Ga", 0.1661, 0.665, 0.5211], ["Ga", 0.3328, 0.9996, 0.5213], ["Ga", 0.1664, 0.166, 0.521], ["Ga", 0.3336, 0.5001, 0.5215], ["Ga", 0.4997, 0.8335, 0.5207], ["Ga", 0.4997, 0.3336, 0.5212], ["Ga", 0.6668, 0.6654, 0.5217], ["Ga", 0.8344, 0.0003, 0.5209], ["Ga", 0.6666, 0.1667, 0.5206], ["Ga", 0.8336, 0.5008, 0.5213], ["Ga", 0.9998, 0.8331, 0.521], ["Ga", 0.0005, 0.3335, 0.5214], ["N", 0.0, 0.5, 0.5079], ["N", 0.1667, 0.8333, 0.5079], ["N", 0.0, 0.0, 0.5079], ["N", 0.1667, 0.3333, 0.5079], ["N", 0.3333, 0.6667, 0.5079], ["N", 0.3333, 0.1667, 0.5079], ["N", 0.5, 0.5, 0.5079], ["N", 0.6667, 0.8333, 0.5079], ["N", 0.5, 0.0, 0.5079], ["N", 0.6667, 0.3333, 0.5079], ["N", 0.8333, 0.6667, 0.5079], ["N", 0.8333, 0.1667, 0.5079], ["Ga", 0.0, 0.5, 0.4679], ["Ga", 0.1667, 0.8333, 0.4679], ["Ga", 0.0, 0.0, 0.4679], ["Ga", 0.1667, 0.3333, 0.4679], ["Ga", 0.3333, 0.6667, 0.4679], ["Ga", 0.3333, 0.1667, 0.4679], ["Ga", 0.5, 0.5, 0.4679], ["Ga", 0.6667, 0.8333, 0.4679], ["Ga", 0.5, 0.0, 0.4679], ["Ga", 0.6667, 0.3333, 0.4679], ["Ga", 0.8333, 0.6667, 0.4679], ["Ga", 0.8333, 0.1667, 0.4679], ["N", 0.1667, 0.6667, 0.4548], ["N", 0.3333, 1.0, 0.4548], ["N", 0.1667, 0.1667, 0.4548], ["N", 0.3333, 0.5, 0.4548], ["N", 0.5, 0.8333, 0.4548], ["N", 0.5, 0.3333, 0.4548], ["N", 0.6667, 0.6667, 0.4548], ["N", 0.8333, 1.0, 0.4548], ["N", 0.6667, 0.1667, 0.4548], ["N", 0.8333, 0.5, 0.4548], ["N", 0.0, 0.8333, 0.4548], ["N", 1.0, 0.3333, 0.4548], ["Ga", 0.1667, 0.6667, 0.4147], ["Ga", 0.3333, 1.0, 0.4147], ["Ga", 0.1667, 0.1667, 0.4147], ["Ga", 0.3333, 0.5, 0.4147], ["Ga", 0.5, 0.8333, 0.4147], ["Ga", 0.5, 0.3333, 0.4147], ["Ga", 0.6667, 0.6667, 0.4147], ["Ga", 0.8333, 1.0, 0.4147], ["Ga", 0.6667, 0.1667, 0.4147], ["Ga", 0.8333, 0.5, 0.4147], ["Ga", 0.0, 0.8333, 0.4147], ["Ga", 1.0, 0.3333, 0.4147], ["N", 0.0, 0.5, 0.4016], ["N", 0.1667, 0.8333, 0.4016], ["N", 0.0, 0.0, 0.4016], ["N", 0.1667, 0.3333, 0.4016], ["N", 0.3333, 0.6667, 0.4016], ["N", 0.3333, 0.1667, 0.4016], ["N", 0.5, 0.5, 0.4016], ["N", 0.6667, 0.8333, 0.4016], ["N", 0.5, 0.0, 0.4016], ["N", 0.6667, 0.3333, 0.4016], ["N", 0.8333, 0.6667, 0.4016], ["N", 0.8333, 0.1667, 0.4016], ["Ga", 0.0, 0.5, 0.3616], ["Ga", 0.1667, 0.8333, 0.3616], ["Ga", 0.0, 0.0, 0.3616], ["Ga", 0.1667, 0.3333, 0.3616], ["Ga", 0.3333, 0.6667, 0.3616], ["Ga", 0.3333, 0.1667, 0.3616], ["Ga", 0.5, 0.5, 0.3616], ["Ga", 0.6667, 0.8333, 0.3616], ["Ga", 0.5, 0.0, 0.3616], ["Ga", 0.6667, 0.3333, 0.3616], ["Ga", 0.8333, 0.6667, 0.3616], ["Ga", 0.8333, 0.1667, 0.3616], ["N", 0.1667, 0.6667, 0.3485], ["N", 0.3333, 1.0, 0.3485], ["N", 0.1667, 0.1667, 0.3485], ["N", 0.3333, 0.5, 0.3485], ["N", 0.5, 0.8333, 0.3485], ["N", 0.5, 0.3333, 0.3485], ["N", 0.6667, 0.6667, 0.3485], ["N", 0.8333, 1.0, 0.3485], ["N", 0.6667, 0.1667, 0.3485], ["N", 0.8333, 0.5, 0.3485], ["N", 0.0, 0.8333, 0.3485], ["N", 1.0, 0.3333, 0.3485], ["H", 0.3333, 1.0, 0.3276], ["H", 0.1667, 0.1667, 0.3276], ["H", 0.3333, 0.5, 0.3276], ["H", 0.5, 0.8333, 0.3276], ["H", 0.6667, 0.6667, 0.3276], ["H", 0.6667, 0.1667, 0.3276], ["H", 0.8333, 0.5, 0.3276], ["H", 0.0, 0.8333, 0.3276], ["H", 1.0, 0.3333, 0.3276], ["Ga", 0.0022, 0.5002, 0.9996], ["Ga", 0.1626, 0.8315, 0.0014], ["Ga", 0.002, 0.0032, 0.9988], ["Ga", 0.1719, 0.3368, 0.0002], ["Ga", 0.3314, 0.6646, 0.0], ["Ga", 0.3386, 0.1742, 0.9988], ["Ga", 0.5025, 0.507, 0.0026], ["Ga", 0.6665, 0.8353, 0.002], ["Ga", 0.4935, 0.9998, 0.9983], ["Ga", 0.6706, 0.3372, 0.0013], ["Ga", 0.8339, 0.6711, 0.9995], ["Ga", 0.832, 0.1657, 0.9985], ["N", 0.1661, 0.6666, 0.0135], ["N", 0.3301, 0.003, 0.0124], ["N", 0.1697, 0.1683, 0.0122], ["N", 0.3345, 0.5028, 0.0146], ["N", 0.4967, 0.8357, 0.0125], ["N", 0.5042, 0.3383, 0.0134], ["N", 0.6705, 0.6706, 0.0144], ["N", 0.8363, 0.0035, 0.0127], ["N", 0.6636, 0.164, 0.0122], ["N", 0.8382, 0.5062, 0.0128], ["N", 0.9984, 0.8371, 0.0135], ["N", 0.0004, 0.3315, 0.0127], ["Ga", 0.1664, 0.6662, 0.0531], ["Ga", 0.3332, 0.0008, 0.0527], ["Ga", 0.1671, 0.1666, 0.0525], ["Ga", 0.333, 0.5004, 0.0537], ["Ga", 0.4989, 0.8338, 0.0527], ["Ga", 0.5003, 0.3336, 0.0533], ["Ga", 0.6679, 0.6672, 0.0537], ["Ga", 0.8347, 0.0013, 0.0528], ["Ga", 0.6662, 0.1654, 0.0525], ["Ga", 0.8348, 0.5018, 0.0529], ["Ga", 0.9993, 0.834, 0.0531], ["Ga", 1.0, 0.3328, 0.0526], ["N", 0.0, 0.5, 0.0662], ["N", 0.1667, 0.8333, 0.0662], ["N", 0.0, 0.0, 0.0662], ["N", 0.1667, 0.3333, 0.0662], ["N", 0.3333, 0.6667, 0.0662], ["N", 0.3333, 0.1667, 0.0662], ["N", 0.5, 0.5, 0.0662], ["N", 0.6667, 0.8333, 0.0662], ["N", 0.5, 0.0, 0.0662], ["N", 0.6667, 0.3333, 0.0662], ["N", 0.8333, 0.6667, 0.0662], ["N", 0.8333, 0.1667, 0.0662], ["Ga", 0.0, 0.5, 0.1063], ["Ga", 0.1667, 0.8333, 0.1063], ["Ga", 0.0, 0.0, 0.1063], ["Ga", 0.1667, 0.3333, 0.1063], ["Ga", 0.3333, 0.6667, 0.1063], ["Ga", 0.3333, 0.1667, 0.1063], ["Ga", 0.5, 0.5, 0.1063], ["Ga", 0.6667, 0.8333, 0.1063], ["Ga", 0.5, 0.0, 0.1063], ["Ga", 0.6667, 0.3333, 0.1063], ["Ga", 0.8333, 0.6667, 0.1063], ["Ga", 0.8333, 0.1667, 0.1063], ["N", 0.1667, 0.6667, 0.1194], ["N", 0.3333, 1.0, 0.1194], ["N", 0.1667, 0.1667, 0.1194], ["N", 0.3333, 0.5, 0.1194], ["N", 0.5, 0.8333, 0.1194], ["N", 0.5, 0.3333, 0.1194], ["N", 0.6667, 0.6667, 0.1194], ["N", 0.8333, 1.0, 0.1194], ["N", 0.6667, 0.1667, 0.1194], ["N", 0.8333, 0.5, 0.1194], ["N", 0.0, 0.8333, 0.1194], ["N", 1.0, 0.3333, 0.1194], ["Ga", 0.1667, 0.6667, 0.1594], ["Ga", 0.3333, 1.0, 0.1594], ["Ga", 0.1667, 0.1667, 0.1594], ["Ga", 0.3333, 0.5, 0.1594], ["Ga", 0.5, 0.8333, 0.1594], ["Ga", 0.5, 0.3333, 0.1594], ["Ga", 0.6667, 0.6667, 0.1594], ["Ga", 0.8333, 1.0, 0.1594], ["Ga", 0.6667, 0.1667, 0.1594], ["Ga", 0.8333, 0.5, 0.1594], ["Ga", 0.0, 0.8333, 0.1594], ["Ga", 1.0, 0.3333, 0.1594], ["N", 0.0, 0.5, 0.1725], ["N", 0.1667, 0.8333, 0.1725], ["N", 0.0, 0.0, 0.1725], ["N", 0.1667, 0.3333, 0.1725], ["N", 0.3333, 0.6667, 0.1725], ["N", 0.3333, 0.1667, 0.1725], ["N", 0.5, 0.5, 0.1725], ["N", 0.6667, 0.8333, 0.1725], ["N", 0.5, 0.0, 0.1725], ["N", 0.6667, 0.3333, 0.1725], ["N", 0.8333, 0.6667, 0.1725], ["N", 0.8333, 0.1667, 0.1725], ["Ga", 0.0, 0.5, 0.2126], ["Ga", 0.1667, 0.8333, 0.2126], ["Ga", 0.0, 0.0, 0.2126], ["Ga", 0.1667, 0.3333, 0.2126], ["Ga", 0.3333, 0.6667, 0.2126], ["Ga", 0.3333, 0.1667, 0.2126], ["Ga", 0.5, 0.5, 0.2126], ["Ga", 0.6667, 0.8333, 0.2126], ["Ga", 0.5, 0.0, 0.2126], ["Ga", 0.6667, 0.3333, 0.2126], ["Ga", 0.8333, 0.6667, 0.2126], ["Ga", 0.8333, 0.1667, 0.2126], ["N", 0.1667, 0.6667, 0.2257], ["N", 0.3333, 1.0, 0.2257], ["N", 0.1667, 0.1667, 0.2257], ["N", 0.3333, 0.5, 0.2257], ["N", 0.5, 0.8333, 0.2257], ["N", 0.5, 0.3333, 0.2257], ["N", 0.6667, 0.6667, 0.2257], ["N", 0.8333, 1.0, 0.2257], ["N", 0.6667, 0.1667, 0.2257], ["N", 0.8333, 0.5, 0.2257], ["N", 0.0, 0.8333, 0.2257], ["N", 1.0, 0.3333, 0.2257], ["H", 0.3333, 1.0, 0.2466], ["H", 0.1667, 0.1667, 0.2466], ["H", 0.3333, 0.5, 0.2466], ["H", 0.5, 0.8333, 0.2466], ["H", 0.6667, 0.6667, 0.2466], ["H", 0.6667, 0.1667, 0.2466], ["H", 0.8333, 0.5, 0.2466], ["H", 0.0, 0.8333, 0.2466], ["H", 1.0, 0.3333, 0.2466], ["O", 0.029, 0.2913, 0.8615], ["Nb", 0.561, 0.5005, 0.7405], ["O", 0.0735, 0.2103, 0.7618], ["O", 0.4311, 0.2599, 0.6591], ["O", 0.3846, 0.217, 0.9615], ["O", 0.6278, 0.1922, 0.6577], ["O", 0.072, 0.1361, 0.9022], ["O", 0.3573, 0.7056, 0.6123], ["O", 0.0547, 0.3966, 0.8108], ["O", 0.7727, 0.9356, 0.8474], ["O", 0.6519, 0.2015, 0.9172], ["Nb", 0.4055, 0.0871, 0.9315], ["O", 0.3932, 0.4608, 0.745], ["Nb", 0.5036, 0.315, 0.8707], ["O", 0.1759, 0.2393, 0.8224], ["O", 0.3767, 0.8768, 0.6554], ["Nb", 0.4126, 0.3926, 0.9377], ["O", 0.8778, 0.941, 0.7518], ["O", 0.2579, 0.3797, 0.6637], ["O", 0.1895, 0.5757, 0.6542], ["O", 0.2222, 0.9882, 0.9269], ["O", 0.752, 0.4971, 0.6652], ["Nb", 0.0387, 0.2063, 0.7993], ["O", 0.9909, 0.3118, 0.923], ["O", 0.3375, 0.172, 0.6118], ["O", 0.5824, 0.5301, 0.9195], ["O", 0.77, 0.3557, 0.7037], ["Nb", 0.6198, 0.3343, 0.6809], ["O", 0.5791, 0.8063, 0.6634], ["O", 0.3042, 0.6429, 0.9629], ["Nb", 0.1931, 0.7355, 0.6445], ["O", 0.8364, 0.6988, 0.9614], ["O", 0.6901, 0.4566, 0.8763], ["O", 0.2134, 0.3561, 0.9633], ["O", 0.6627, 0.8303, 0.9651], ["O", 0.6634, 0.318, 0.6102], ["O", 0.4761, 0.4804, 0.614], ["O", 0.7102, 0.3443, 0.9647], ["O", 0.2981, 0.4323, 0.9174], ["O", 0.6386, 0.658, 0.7088], ["Nb", 0.8839, 0.5853, 0.8836], ["O", 0.5239, 0.3416, 0.83], ["O", 0.492, 0.1507, 0.8698], ["O", 0.9348, 0.3301, 0.6604], ["O", 0.1329, 0.77, 0.61], ["Nb", 0.8924, 0.8761, 0.8399], ["O", 0.3268, 0.3094, 0.8693], ["O", 0.0238, 0.6869, 0.6633], ["O", 0.0075, 0.0017, 0.96], ["O", 0.07, 0.0154, 0.8534], ["Nb", 0.9255, 0.1206, 0.7334], ["Nb", 0.9907, 0.8413, 0.6351], ["O", 0.9725, 0.5226, 0.8597], ["Nb", 0.8007, 0.2989, 0.6295], ["Nb", 0.1009, 0.3947, 0.679], ["O", 0.82, 0.75, 0.8085], ["Nb", 0.7191, 0.8101, 0.6865], ["O", 0.4418, 0.2645, 0.9125], ["O", 0.6538, 0.6727, 0.7636], ["O", 0.9452, 0.0054, 0.804], ["O", 0.8969, 0.6416, 0.719], ["Nb", 0.7688, 0.8375, 0.7811], ["O", 0.0049, 0.4668, 0.9623], ["O", 0.1855, 0.9409, 0.6478], ["Nb", 0.6573, 0.7179, 0.9359], ["O", 0.8629, 0.6955, 0.6125], ["O", 0.502, 0.0013, 0.6117], ["O", 0.0431, 0.2472, 0.704], ["O", 0.0098, 0.9806, 0.6117], ["O", 0.1876, 0.3088, 0.6108], ["O", 0.5973, 0.3897, 0.7699], ["O", 0.5362, 0.3697, 0.7112], ["O", 0.7529, 0.0378, 0.9032], ["O", 0.8341, 0.8525, 0.9214], ["Nb", 0.1564, 0.4686, 0.9381], ["O", 0.5797, 0.1235, 0.8058], ["O", 0.653, 0.8506, 0.6096], ["O", 0.8512, 0.1702, 0.8146], ["O", 0.6497, 0.9008, 0.7967], ["O", 0.7992, 0.398, 0.8146], ["Nb", 0.6255, 0.068, 0.8867], ["O", 0.8123, 0.1689, 0.7462], ["Nb", 0.916, 0.5427, 0.6942], ["Sc", 0.9154, 0.0808, 0.9302], ["O", 0.7965, 0.9758, 0.7042], ["O", 0.8672, 0.7262, 0.8629], ["O", 0.5425, 0.9412, 0.8545], ["O", 0.2092, 0.6191, 0.9152], ["O", 0.8093, 0.1607, 0.6108], ["Nb", 0.0033, 0.8339, 0.9414], ["O", 0.8679, 0.8309, 0.6638], ["O", 0.5291, 0.7478, 0.918], ["O", 0.9952, 0.7368, 0.9092], ["O", 0.9487, 0.4518, 0.6115], ["O", 0.076, 0.5176, 0.7025], ["Nb", 0.6609, 0.0266, 0.8249], ["O", 0.4429, 0.9874, 0.9607], ["O", 0.8272, 0.161, 0.9603], ["O", 0.8657, 0.4686, 0.9143], ["O", 0.1149, 0.8007, 0.9648], ["Nb", 0.1321, 0.198, 0.8675], ["Sc", 0.3795, 0.781, 0.9314], ["Nb", 0.513, 0.8476, 0.6301], ["O", 0.5133, 0.5352, 0.9653], ["Nb", 0.6205, 0.3137, 0.8024], ["O", 0.7461, 0.1923, 0.8568], ["Sc", 0.4026, 0.0804, 0.6405], ["Nb", 0.8178, 0.3198, 0.939], ["O", 0.4424, 0.9601, 0.9075], ["Nb", 0.3355, 0.3331, 0.6331], ["Nb", 0.93, 0.3551, 0.8384]]}, "definitions": "The barrier for holes is the channel's valence edge less the insulator's, and that for electrons is the insulator's conduction edge less the channel's. By our own rule, the glass's valence edge passes over one filled level for every 20 anions, which in oxides usually puts it 0.2 to 0.7 eV under the highest, and with nitrogen can put it further. Its conduction edge passes over up to as many empty levels that are spread over fewer than ten atoms.", "run_times": ["r²SCAN and HSE06 on the channel's crystal (4 atoms): 11 s on 16 vCPUs (Intel Xeon).", "melt, quench and vibrations of the glass with PET-MAD, 6 runs (102 atoms): 826 to 1,678 s each on 4 vCPUs (AMD EPYC, Intel Xeon).", "r²SCAN relaxation of the glass in the DFT code, 6 runs (102 atoms): 285 to 1,384 s each on 16 vCPUs (AMD EPYC, Intel Xeon).", "levels of the glass in the DFT code, once with HSE06 and twice with dielectric-dependent PBE0, 6 runs (102 atoms): 397 to 755 s each on 16 vCPUs (AMD EPYC, Intel Xeon).", "melt and quench of the insulator on the channel with PET-MAD, 10 runs (279 atoms): 1,166 to 1,823 s each on 16 vCPUs (AMD EPYC).", "r²SCAN relaxation of the stack in the DFT code, 10 runs (369 atoms): 502 to 1,402 s each on 16 vCPUs (AMD EPYC, Intel Xeon)."]}